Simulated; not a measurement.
{"formula": "CoRhNbO6", "space_group": "P4_2nm", "property": "Bader charges", "method": {"name": "r²SCAN+U (U = 2.3 eV on Co), with Bader's analysis of the density", "program": "our DFT code", "known_error": "In our tests on over 100 crystals, our DFT code's and VASP's mean charges of an element differed by 0.01 e in the median, and by about 0.3 e at most, in perchlorates, where our DFT code's match a calculation with all the electrons."}, "notes": ["A Bader charge is not an oxidation state: in a salt it's usually smaller, and in an alloy it also counts how the atoms share the space.", "Our own script averages the atoms' charges, and gives any maximum of the density on a bond between two like atoms of a non-metal or metalloid to those atoms.", "Electrons between the atoms, as in an electride, count as an atom's unless the density has a maximum there.", "The remaining notes are on the crystal's structure and ground state.", "r²SCAN+U can choose the wrong magnetic order, or give one to a crystal that really has none."], "caution": "The crystal's structure or ground state is in some doubt; see the notes after the results.", "values": {"mean_charges_e": {"Co": 1.59, "Rh": 1.67, "Nb": 2.87, "O": -1.02}, "mean_basin_volumes_Å3": {"Co": 7.1, "Rh": 10.8, "Nb": 8.9, "O": 11.0}}, "structure": {"cell": {"a": 4.567, "c": 8.885}, "sites": [["Co", "2a", 0, 0, 0], ["Rh", "2a", 0, 0, 0.3366], ["Nb", "2a", 0, 0, 0.6595], ["O", "4c", 0.1905, 0.1905, 0.1635], ["O", "4c", 0.1945, 0.1945, 0.8368], ["O", "4c", 0.2109, 0.2109, 0.5063]], "relaxed_in": "r²SCAN+U (U = 2.3 eV on Co)", "starting_structure": "a calculated one from the Alexandria database"}, "ground_state": {"method": "r²SCAN+U", "program": "our DFT code", "energy_above_hull_meV_per_atom": 80, "magnetic_order": "ferromagnetic"}, "notes_on_the_results": {"notes": ["The remaining notes are on the crystal's structure and ground state.", "The crystal comes out as a metal with its U, which suits insulators: a U favours moments, and an order of charges or orbitals that would open a gap can be missed.", "The ground state leaves out spin–orbit coupling, which is strong on Rh, and can change or remove the moments, and with them the order and any gap."]}, "run_times": {"this_property": ["Our DFT code, r²SCAN+U single point with Bader charges (18 atoms, 486 k-points, spin-polarised): 65 s on 16 vCPUs (AMD EPYC)."]}}